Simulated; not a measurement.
{"material": "amorphous Hf₀.₇Al₀.₃O₁.₈₅ on monolayer WSe₂", "family": "amorphous insulators on monolayer channels", "design": {"channel": "WSe2", "host": "Hf", "guest": "Al", "share": 0.3, "nitrogen": 0}, "what": "one periodic stack of amorphous Hf₀.₇Al₀.₃O₁.₈₅ and monolayer WSe₂, with two interfaces", "formula": "Al14Hf32W12H8O89Se24", "method": "A stack is periodic, with one perfect trigonal prismatic sheet of 12 formula units between the two faces of a film of the insulator. The film was melted and quenched alone by the learned potential PET-MAD, with every mass set to 25 u, and four hydrogens on each face, which extra anions balance (two H₂O in an oxide). Restraints kept it within 21 Å, the anions apart, and each hydrogen on an anion near its face. That potential, with D3's dispersion, laid the sheet on the film and set the stack's height. Then r²SCAN+rVV10 relaxed its atoms for up to about eight steps at Γ, and r²SCAN at one other k-point lined up the sheet and the film's middle by the potentials at their atoms. The insulator's edges are medians over 6 cells of the glass alone, which PET-MAD quenched and r²SCAN relaxed. They are from PBE0 with 1/ε∞ of exact exchange, in one snapshot of PET-MAD's zero-point and 300 K vibrations. The sheet is cut from the 2H crystal, as r²SCAN+rVV10 relaxes that. Its edges are the free sheet's in HSE06, each moved as spin–orbit coupling moves r²SCAN's. The code is our DFT code, but for the crystal, the spin–orbit shifts and the glass's ε∞, which are VASP's.", "check_against_measurements": {"summary": "This method failed its check, against 20 barriers for holes by photoemission on MoS₂ and WS₂ of one or more layers. A change of insulator was 1.31 eV off (root mean square), where 0.5 was allowed and predicting no change gives 1.28. The values were 1.0 eV off, and the worst, one each of TiO₂ and ZnO, 2.5 eV. Three changes of channel on silica were 0.95 eV off, against 0.57. Six conduction edges by internal photoemission were from 0.4 eV too low to 1.4 eV too high. These figures are from before hydrogen was tethered to the anions in the melt. The channel's gap, which the barrier for electrons subtracts, is unchecked, as are the density, the permittivity and the bonds.", "properties": {}}, "caveats": ["The barriers rest on the dipoles of the film's faces, which the potential and the assumed amount of hydrogen set, and the standard errors leave that out. The potential feels no long-range field, and nothing keeps a film unpolarised. So a stack's barriers are for the film's middle, between faces whose own can differ by 2 eV. An insulator that is grown on a sheet may meet it quite differently, and its screening of the sheet's gap isn't included.", "A stack has a gap if r²SCAN gives it over 0.3 eV at its one k-point. The others are averaged in, and the mean is unsound if they are the majority.", "By our own rule, a cell is partly crystallised if its cations' strongest Bragg peak is over half a perfect crystal's. Glassy ones have 0.15 to 0.4 of it, and some lie between.", "The hybrid's gaps of these glasses can miss those of real films by about 2 eV either way. Silica's is 9.9 eV against a measured 8.9 (Afanas'ev and Stesmans, 2000).", "The quick quench leaves defects in some films, such as molecules of water, or silicon with under four anions."], "this_stack": {"electron_barrier_ev": 1.405, "hole_barrier_ev": 3.211, "r2scan_gap_at_one_k_point_ev": 2.295}, "mean_of_all_stacks": {"electron_barrier_ev": 1.638, "hole_barrier_ev": 2.976, "percent_with_a_gap": 100.0}, "partly_crystallised": false, "strongest_bragg_peak_of_the_cations": 0.196, "closest_pair_across_without_hydrogen": {"atoms": "Se–O", "angstrom": 2.88}, "hydrogens_on_no_anion": 0, "oxygens_with_two_or_more_hydrogens": 0, "quench_ps": 13.8, "structure_from_learned_potential": {"lattice_angstrom": [[11.424, 0.0, 0.0], [-5.712, 9.894, 0.0], [0.0, 0.0, 25.829]], "sites_fractional": [["W", 0.1837, 0.6737, 0.0602], ["Se", 0.8501, 0.3384, 0.9965], ["Se", 0.8505, 0.3386, 0.1255], ["W", 0.3499, 0.0059, 0.0605], ["Se", 0.0162, 0.6721, 0.9963], ["Se", 0.0171, 0.6719, 0.125], ["W", 0.1844, 0.1722, 0.0607], ["Se", 0.8504, 0.8383, 0.9975], ["Se", 0.8497, 0.8382, 0.1253], ["W", 0.3512, 0.5053, 0.0602], ["Se", 0.0166, 0.1716, 0.9967], ["Se", 0.0176, 0.1732, 0.1248], ["W", 0.5173, 0.839, 0.0604], ["Se", 0.1837, 0.5058, 0.9962], ["Se", 0.1848, 0.5076, 0.1241], ["W", 0.516, 0.338, 0.0606], ["Se", 0.1828, 0.0049, 0.9962], ["Se", 0.1841, 0.0057, 0.1253], ["W", 0.6843, 0.671, 0.0605], ["Se", 0.3502, 0.3382, 0.9959], ["Se", 0.3504, 0.3396, 0.1251], ["W", 0.85, 0.0053, 0.0611], ["Se", 0.5181, 0.6723, 0.9959], ["Se", 0.5187, 0.6718, 0.1234], ["W", 0.6838, 0.1726, 0.0611], ["Se", 0.351, 0.8396, 0.9959], ["Se", 0.3507, 0.8394, 0.1245], ["W", 0.8505, 0.5048, 0.0609], ["Se", 0.5173, 0.1719, 0.9963], ["Se", 0.5164, 0.172, 0.1251], ["W", 0.0174, 0.8387, 0.0611], ["Se", 0.684, 0.5039, 0.9967], ["Se", 0.683, 0.5045, 0.1252], ["W", 0.0164, 0.3393, 0.0607], ["Se", 0.6844, 0.0061, 0.9966], ["Se", 0.6828, 0.0051, 0.1253], ["O", 0.4276, 0.1517, 0.4354], ["O", 0.3814, 0.3423, 0.5599], ["O", 0.7006, 0.9348, 0.6062], ["Hf", 0.4179, 0.3373, 0.6792], ["O", 0.5842, 0.646, 0.5805], ["O", 0.6155, 0.7348, 0.684], ["O", 0.9916, 0.2761, 0.7512], ["Al", 0.3579, 0.0666, 0.492], ["Hf", 0.472, 0.5688, 0.4222], ["Hf", 0.763, 0.8085, 0.8341], ["O", 0.7169, 0.2184, 0.4954], ["Hf", 0.7644, 0.9213, 0.4527], ["O", 0.377, 0.8902, 0.3814], ["O", 0.8932, 0.1214, 0.4459], ["O", 0.8984, 0.1597, 0.2467], ["O", 0.5559, 0.0344, 0.6199], ["O", 0.2704, 0.4917, 0.7703], ["O", 0.6819, 0.2845, 0.3879], ["O", 0.93, 0.4899, 0.7015], ["O", 0.8805, 0.8301, 0.4294], ["Al", 0.2635, 0.3908, 0.5331], ["Hf", 0.2829, 0.0068, 0.3785], ["Hf", 0.0457, 0.6755, 0.3158], ["O", 0.86, 0.6372, 0.3188], ["O", 0.4804, 0.8044, 0.7486], ["O", 0.9078, 0.9019, 0.884], ["Al", 0.242, 0.1677, 0.5807], ["Hf", 0.6768, 0.6114, 0.3175], ["O", 0.9362, 0.1375, 0.6516], ["O", 0.3838, 0.3591, 0.4085], ["Hf", 0.2273, 0.594, 0.2473], ["Hf", 0.2869, 0.8048, 0.7394], ["O", 0.3605, 0.7899, 0.5212], ["Hf", 0.1069, 0.4709, 0.7338], ["O", 0.6976, 0.027, 0.7145], ["O", 0.1389, 0.3081, 0.4823], ["Al", 0.6915, 0.6724, 0.6407], ["Al", 0.1796, 0.5143, 0.3561], ["O", 0.2697, 0.4959, 0.4072], ["O", 0.3971, 0.1528, 0.3333], ["O", 0.9536, 0.3513, 0.4319], ["O", 0.8121, 0.6303, 0.6843], ["O", 0.2243, 0.0828, 0.5206], ["O", 0.6801, 0.6105, 0.8774], ["Hf", 0.5244, 0.3065, 0.377], ["Al", 0.1228, 0.5515, 0.5474], ["O", 0.795, 0.971, 0.7923], ["O", 0.9206, 0.9678, 0.5135], ["Al", 0.5331, 0.1735, 0.6309], ["O", 0.1431, 0.684, 0.586], ["O", 0.7941, 0.4759, 0.7867], ["O", 0.6593, 0.6827, 0.2498], ["O", 0.6661, 0.4889, 0.5197], ["O", 0.9782, 0.7656, 0.5152], ["O", 0.8666, 0.5241, 0.4628], ["O", 0.142, 0.2548, 0.5757], ["Hf", 0.059, 0.9461, 0.4738], ["O", 0.133, 0.3979, 0.2399], ["O", 0.3764, 0.1689, 0.6244], ["Al", 0.2921, 0.5688, 0.6374], ["O", 0.5795, 0.6531, 0.8], ["O", 0.6331, 0.9177, 0.508], ["O", 0.0104, 0.0007, 0.7217], ["O", 0.3151, 0.6506, 0.3193], ["O", 0.6831, 0.2873, 0.5951], ["O", 0.1316, 0.8606, 0.3413], ["O", 0.4153, 0.9739, 0.7847], ["O", 0.1498, 0.0809, 0.4129], ["O", 0.4498, 0.74, 0.4331], ["Hf", 0.507, 0.8318, 0.3503], ["O", 0.422, 0.7451, 0.6102], ["O", 0.6089, 0.9525, 0.2946], ["Hf", 0.5664, 0.8816, 0.6668], ["O", 0.1158, 0.32, 0.344], ["O", 0.1237, 0.8373, 0.7233], ["O", 0.1235, 0.4264, 0.6563], ["O", 0.1279, 0.6954, 0.247], ["O", 0.2299, 0.908, 0.459], ["O", 0.2539, 0.5228, 0.5683], ["O", 0.5925, 0.2697, 0.6913], ["Al", 0.961, 0.258, 0.4946], ["O", 0.9688, 0.4009, 0.5355], ["Hf", 0.9982, 0.7535, 0.5902], ["Hf", 0.7867, 0.3989, 0.5291], ["O", 0.1193, 0.628, 0.3901], ["O", 0.8385, 0.7125, 0.7909], ["Hf", 0.6137, 0.9774, 0.7898], ["O", 0.4098, 0.5288, 0.4987], ["Hf", 0.1847, 0.2795, 0.4086], ["Al", 0.7326, 0.1123, 0.2739], ["Hf", 0.5042, 0.1786, 0.7692], ["Hf", 0.7821, 0.1922, 0.3989], ["O", 0.601, 0.471, 0.6311], ["Hf", 0.3317, 0.8672, 0.5943], ["Hf", 0.4943, 0.7185, 0.5318], ["O", 0.6662, 0.1684, 0.7922], ["O", 0.8429, 0.2116, 0.3269], ["O", 0.5732, 0.6926, 0.3575], ["Hf", 0.898, 0.003, 0.59], ["Hf", 0.4494, 0.6041, 0.7395], ["O", 0.6736, 0.1965, 0.2366], ["Al", 0.0073, 0.5206, 0.4391], ["O", 0.848, 0.7973, 0.6094], ["Hf", 0.9011, 0.09, 0.7292], ["O", 0.6149, 0.8763, 0.8588], ["Hf", 0.6348, 0.5054, 0.8065], ["O", 0.1107, 0.6363, 0.7718], ["O", 0.5168, 0.4549, 0.7401], ["O", 0.1799, 0.8917, 0.6223], ["O", 0.3874, 0.4984, 0.666], ["O", 0.5247, 0.3105, 0.8216], ["O", 0.2749, 0.6451, 0.6962], ["Hf", 0.7758, 0.6397, 0.4626], ["Al", 0.5461, 0.4798, 0.5649], ["O", 0.561, 0.4227, 0.3133], ["Hf", 0.9481, 0.6592, 0.7453], ["Al", 0.1007, 0.2699, 0.6398], ["Hf", 0.291, 0.7635, 0.4468], ["Hf", 0.772, 0.447, 0.657], ["O", 0.6459, 0.5366, 0.4068], ["Hf", 0.1671, 0.0211, 0.6844], ["O", 0.3787, 0.8994, 0.6747], ["Hf", 0.666, 0.0748, 0.5521], ["O", 0.6719, 0.9756, 0.3975], ["O", 0.0849, 0.0301, 0.6113], ["O", 0.4413, 0.0384, 0.5426], ["O", 0.1397, 0.601, 0.483], ["O", 0.6442, 0.7121, 0.4757], ["Al", 0.0095, 0.3121, 0.2896], ["O", 0.8658, 0.1459, 0.5494], ["O", 0.4076, 0.685, 0.2162], ["O", 0.3395, 0.1491, 0.7268], ["O", 0.8718, 0.5447, 0.5917], ["O", 0.2148, 0.2338, 0.6723], ["O", 0.045, 0.4846, 0.3114], ["H", 0.9267, 0.1633, 0.2113], ["H", 0.5951, 0.1996, 0.2476], ["H", 0.726, 0.7356, 0.2243], ["H", 0.4913, 0.6916, 0.228], ["H", 0.9581, 0.9892, 0.9], ["H", 0.7233, 0.5956, 0.9069], ["H", 0.5366, 0.8175, 0.8791], ["H", 0.7859, 0.387, 0.7876]]}, "structure_after_r2scan": {"lattice_angstrom": [[11.424, 0.0, 0.0], [-5.712, 9.894, 0.0], [0.0, 0.0, 25.829]], "sites_fractional": [["W", 0.2359, 0.7758, 0.0652], ["Se", 0.9025, 0.4411, 0.9999], ["Se", 0.9025, 0.4401, 0.1301], ["W", 0.4039, 0.1078, 0.065], ["Se", 0.0701, 0.7749, 0.0002], ["Se", 0.0699, 0.7753, 0.1303], ["W", 0.237, 0.2753, 0.0647], ["Se", 0.9046, 0.9426, 0.0008], ["Se", 0.903, 0.9417, 0.1293], ["W", 0.4045, 0.6076, 0.065], ["Se", 0.0702, 0.2744, 0.9995], ["Se", 0.0692, 0.2733, 0.1288], ["W", 0.5693, 0.9402, 0.0641], ["Se", 0.2361, 0.6079, 0.0009], ["Se", 0.2343, 0.606, 0.1284], ["W", 0.5684, 0.44, 0.065], ["Se", 0.2371, 0.108, 0.0004], ["Se", 0.2372, 0.1087, 0.1297], ["W", 0.7371, 0.7754, 0.0642], ["Se", 0.4034, 0.4413, 0.9999], ["Se", 0.403, 0.4412, 0.1301], ["W", 0.9031, 0.1084, 0.0641], ["Se", 0.5697, 0.7737, 0.9994], ["Se", 0.572, 0.7758, 0.1287], ["W", 0.736, 0.2751, 0.0648], ["Se", 0.4022, 0.9408, 0.0], ["Se", 0.4042, 0.9411, 0.1298], ["W", 0.905, 0.608, 0.0652], ["Se", 0.5693, 0.2745, 0.0001], ["Se", 0.5698, 0.2746, 0.1299], ["W", 0.0705, 0.9413, 0.0652], ["Se", 0.7374, 0.607, 0.0009], ["Se", 0.7369, 0.6081, 0.1291], ["W", 0.0672, 0.4388, 0.0645], ["Se", 0.7359, 0.1083, 0.9996], ["Se", 0.7353, 0.1072, 0.1286], ["O", 0.4162, 0.1316, 0.4356], ["O", 0.3631, 0.3155, 0.5655], ["O", 0.6883, 0.9116, 0.6055], ["Hf", 0.4058, 0.3148, 0.6739], ["O", 0.57, 0.6252, 0.578], ["O", 0.6028, 0.7091, 0.6818], ["O", 0.9797, 0.2515, 0.7485], ["Al", 0.345, 0.0465, 0.4921], ["Hf", 0.4599, 0.5411, 0.4225], ["Hf", 0.7424, 0.7765, 0.8321], ["O", 0.7049, 0.1886, 0.4914], ["Hf", 0.7522, 0.8946, 0.4526], ["O", 0.3704, 0.8673, 0.3836], ["O", 0.8819, 0.095, 0.4451], ["O", 0.8866, 0.148, 0.2458], ["O", 0.5403, 0.0059, 0.6188], ["O", 0.2552, 0.468, 0.7665], ["O", 0.6717, 0.262, 0.3873], ["O", 0.9145, 0.4636, 0.6976], ["O", 0.8687, 0.8059, 0.4282], ["Al", 0.2482, 0.3609, 0.5331], ["Hf", 0.2745, 0.9838, 0.3788], ["Hf", 0.038, 0.652, 0.3156], ["O", 0.8518, 0.6128, 0.3198], ["O", 0.4643, 0.7763, 0.7459], ["O", 0.8825, 0.8532, 0.8826], ["Al", 0.2236, 0.1404, 0.5816], ["Hf", 0.6702, 0.5899, 0.3204], ["O", 0.9199, 0.1109, 0.6508], ["O", 0.3718, 0.3345, 0.405], ["Hf", 0.2297, 0.579, 0.2458], ["Hf", 0.2703, 0.7777, 0.7378], ["O", 0.3449, 0.7704, 0.5215], ["Hf", 0.0912, 0.4465, 0.7306], ["O", 0.6827, 0.9994, 0.7128], ["O", 0.1288, 0.2831, 0.481], ["Al", 0.6757, 0.6462, 0.6369], ["Al", 0.1696, 0.491, 0.3559], ["O", 0.258, 0.4714, 0.4076], ["O", 0.3902, 0.1259, 0.3323], ["O", 0.944, 0.3262, 0.4307], ["O", 0.802, 0.606, 0.6788], ["O", 0.2095, 0.0606, 0.5201], ["O", 0.6599, 0.5766, 0.8742], ["Hf", 0.5142, 0.2831, 0.3747], ["Al", 0.1056, 0.5231, 0.5471], ["O", 0.7788, 0.9416, 0.7904], ["O", 0.9087, 0.9428, 0.5124], ["Al", 0.5159, 0.1448, 0.6268], ["O", 0.1279, 0.6539, 0.5869], ["O", 0.7778, 0.4467, 0.7824], ["O", 0.6576, 0.6752, 0.2558], ["O", 0.6504, 0.4609, 0.5171], ["O", 0.9651, 0.7398, 0.5141], ["O", 0.8539, 0.4981, 0.4608], ["O", 0.1206, 0.226, 0.5739], ["Hf", 0.0471, 0.9218, 0.4726], ["O", 0.1276, 0.3843, 0.2407], ["O", 0.3568, 0.1343, 0.6233], ["Al", 0.2775, 0.5455, 0.6348], ["O", 0.5602, 0.6225, 0.7981], ["O", 0.6194, 0.8904, 0.5079], ["O", 0.9995, 0.9793, 0.7206], ["O", 0.3056, 0.6302, 0.3207], ["O", 0.6673, 0.2567, 0.591], ["O", 0.123, 0.8359, 0.3432], ["O", 0.4013, 0.9471, 0.7823], ["O", 0.1389, 0.0569, 0.4117], ["O", 0.4315, 0.7047, 0.4412], ["Hf", 0.4974, 0.8098, 0.3495], ["O", 0.4061, 0.7197, 0.6086], ["O", 0.598, 0.9321, 0.2951], ["Hf", 0.5521, 0.8551, 0.6651], ["O", 0.1081, 0.2978, 0.3423], ["O", 0.1081, 0.8109, 0.7212], ["O", 0.1087, 0.4019, 0.6528], ["O", 0.1268, 0.6778, 0.2482], ["O", 0.2185, 0.8865, 0.4592], ["O", 0.2435, 0.5, 0.5644], ["O", 0.5769, 0.2435, 0.6868], ["Al", 0.9499, 0.2314, 0.4936], ["O", 0.9535, 0.3723, 0.5335], ["Hf", 0.9792, 0.721, 0.5893], ["Hf", 0.77, 0.3693, 0.5255], ["O", 0.1102, 0.6062, 0.3904], ["O", 0.8156, 0.6801, 0.7861], ["Hf", 0.5979, 0.9501, 0.7878], ["O", 0.4076, 0.4907, 0.5006], ["Hf", 0.1725, 0.2546, 0.4069], ["Al", 0.7217, 0.0944, 0.2756], ["Hf", 0.4895, 0.151, 0.7654], ["Hf", 0.7678, 0.1661, 0.4004], ["O", 0.589, 0.4488, 0.6264], ["Hf", 0.3154, 0.8428, 0.5941], ["Hf", 0.4754, 0.6924, 0.5287], ["O", 0.6528, 0.1421, 0.7883], ["O", 0.8336, 0.1861, 0.3289], ["O", 0.5615, 0.6707, 0.3601], ["Hf", 0.8842, 0.9778, 0.5887], ["Hf", 0.4356, 0.5773, 0.7369], ["O", 0.6589, 0.1812, 0.2425], ["Al", 0.9956, 0.4952, 0.438], ["O", 0.8326, 0.7708, 0.606], ["Hf", 0.8866, 0.0642, 0.7284], ["O", 0.5975, 0.8477, 0.8563], ["Hf", 0.6188, 0.4767, 0.8033], ["O", 0.093, 0.6089, 0.7695], ["O", 0.5036, 0.4295, 0.7357], ["O", 0.1603, 0.8626, 0.6199], ["O", 0.3732, 0.4756, 0.663], ["O", 0.5098, 0.2817, 0.8175], ["O", 0.2555, 0.621, 0.6926], ["Hf", 0.7649, 0.6152, 0.4621], ["Al", 0.5257, 0.459, 0.5588], ["O", 0.5538, 0.4022, 0.3121], ["Hf", 0.9311, 0.6315, 0.7419], ["Al", 0.0835, 0.2434, 0.6385], ["Hf", 0.2765, 0.7394, 0.4474], ["Hf", 0.7558, 0.4186, 0.6531], ["O", 0.6354, 0.5123, 0.4059], ["Hf", 0.1545, 0.9957, 0.6832], ["O", 0.3622, 0.8753, 0.6738], ["Hf", 0.6519, 0.0487, 0.5512], ["O", 0.6564, 0.9482, 0.3988], ["O", 0.0684, 0.004, 0.6114], ["O", 0.4304, 0.0199, 0.5424], ["O", 0.1244, 0.5772, 0.4833], ["O", 0.6331, 0.686, 0.475], ["Al", 0.0002, 0.2939, 0.2893], ["O", 0.8514, 0.1194, 0.5477], ["O", 0.4149, 0.66, 0.221], ["O", 0.3257, 0.1258, 0.7244], ["O", 0.8568, 0.5134, 0.5874], ["O", 0.2029, 0.2099, 0.6679], ["O", 0.0313, 0.4606, 0.3132], ["H", 0.9112, 0.1532, 0.21], ["H", 0.5761, 0.1769, 0.2528], ["H", 0.7107, 0.6975, 0.2247], ["H", 0.5009, 0.6713, 0.2327], ["H", 0.9368, 0.8861, 0.9129], ["H", 0.7091, 0.5724, 0.9038], ["H", 0.5216, 0.7957, 0.8787], ["H", 0.7713, 0.3584, 0.7836]]}, "definitions": "The barrier for holes is the channel's valence edge less the insulator's, and that for electrons is the insulator's conduction edge less the channel's. By our own rule, the glass's valence edge passes over one filled level for every 20 anions, which in oxides usually puts it 0.2 to 0.7 eV under the highest, and with nitrogen can put it further. Its conduction edge passes over up to as many empty levels that are spread over fewer than ten atoms.", "run_times": ["r²SCAN and HSE06 on the channel in our DFT code, 2 runs (3 to 12 atoms): 24 to 45 s each on 16 vCPUs (AMD EPYC, Intel Xeon).", "melt, quench and vibrations of the glass with PET-MAD, 6 runs (114 atoms): 2,317 to 2,909 s each on 4 vCPUs (AMD EPYC).", "r²SCAN relaxation of the glass in our DFT code, 6 runs (114 atoms): 196 to 564 s each on 16 vCPUs (AMD EPYC, Intel Xeon).", "levels of the glass in our DFT code, once with HSE06 and twice with dielectric-dependent PBE0, 6 runs (114 atoms): 466 to 752 s each on 16 vCPUs (AMD EPYC).", "melt and quench of the film with PET-MAD, 16 runs (143 atoms): 2,256 to 2,747 s each on 4 vCPUs (AMD EPYC).", "relaxation of the sheet on the film with PET-MAD and D3, 16 runs (179 atoms): 626 to 831 s each on 4 vCPUs (AMD EPYC).", "r²SCAN+rVV10 relaxation of the stack in our DFT code, 16 runs (179 atoms): 113 to 204 s each on 16 vCPUs (AMD EPYC, Intel Xeon)."]}